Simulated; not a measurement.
{"formula": "NdGaO3", "space_group": "Pnma", "property": "phonon spectrum", "method": {"name": "harmonic phonons by finite displacements in r²SCAN", "program": "Our DFT code for the forces and phonopy 4.13 for the interpolation, with our own scripts for the force constants and sums", "known_error": "In our tests of r²SCAN on insulators without moments, the highest optical frequency at Γ, without any longitudinal shift, was typically 1.3% from the measured one (91 crystals) and the entropy at 298 K 1.2% (62), with nine in ten within about 6 and 4%, but one soft polar mode was 30% too low."}, "notes": ["The force constants are from frozen waves at 8 distinct wavevectors, on a superlattice that is at least 10 Å across.", "The LO–TO splitting is from Born charges and ε∞ found by perturbation theory in our DFT code with r²SCAN.", "The sums over the modes are given whether or not the crystal survives to each temperature, and leave out anharmonicity and thermal expansion.", "The sums also lack the part of the 4f electrons that are held in the core.", "An instability between the calculated wavevectors could be missed, as could a weak one to a uniform strain.", "The Debye temperature is that of a Debye spectrum with the same mean frequency, and can lie far from the usual one, which rests on the sound waves.", "The dispersion's lines are in the reciprocal axes of the conventional cell, and run from Γ up to the wave that doubles the primitive cell. A point with * is interpolated, which is least sure for the lowest branches, and can make a real mode imaginary. At ζ = 0 the longitudinal modes have their shift for that direction.", "Wavevectors q are in the reciprocal axes of the conventional cell.", "Our tests of these vibrations against measurement had no crystal with a partly filled 4f shell in the core.", "The remaining notes are on the crystal's structure and ground state.", "Nd is calculated as trivalent, with its 4f electrons held in the core, so their moment and levels are left out. Its PAW file is pslibrary's, regenerated with an added f projector that was set by agreement with VASP.", "The gap in r²SCAN is usually too narrow, but the 4f levels that are left out, above all Pr's and Tb's, can really lie inside a wide gap, and make the real one narrower still."], "caution": "The crystal's structure or ground state is in some doubt; see the notes after the results.", "values": {"has_imaginary_modes": false, "highest_frequency_cm-1": 695, "optical_frequencies_at_gamma_cm-1": [94, 98, 112, 119, 120, 147, 149, 156, 166, 169, 172, 177, 179, 180, 195, 203, 231, 234, 240, 254, 269, 272, 281, 286, 294, 294, 298, 298, 305, 319, 337, 343, 347, 353, 355, 362, 371, 381, 398, 399, 405, 433, 454, 460, 463, 475, 523, 534, 544, 551, 565, 573, 578, 597, 622, 669, 695], "frequencies_at_zone_boundary_cm-1": {"q = (1/2, 0, 1/2)": [70, 70, 95, 95, 108, 108, 112, 112, 112, 112, 154, 154, 168, 168, 177, 177, 197, 197, 242, 242, 245, 245, 259, 259, 278, 278, 293, 293, 319, 319, 321, 321, 323, 323, 371, 371, 384, 384, 387, 387, 404, 404, 412, 412, 420, 420, 524, 524, 538, 538, 539, 539, 571, 571, 575, 575, 625, 625, 668, 668], "q = (0, 1/2, 0)": [73, 73, 74, 74, 116, 116, 123, 123, 137, 137, 138, 138, 168, 168, 176, 176, 218, 218, 224, 224, 232, 232, 252, 252, 281, 281, 288, 288, 297, 297, 312, 312, 321, 321, 351, 351, 352, 352, 377, 377, 398, 398, 447, 447, 456, 456, 476, 476, 504, 504, 527, 527, 560, 560, 585, 585, 634, 634, 687, 687], "q = (0, 0, 1/2)": [80, 80, 93, 93, 93, 93, 121, 121, 124, 124, 142, 142, 176, 176, 206, 206, 212, 212, 222, 222, 243, 243, 255, 255, 258, 258, 279, 279, 300, 300, 307, 307, 323, 323, 353, 353, 355, 355, 403, 403, 403, 403, 411, 411, 465, 465, 493, 493, 506, 506, 536, 536, 553, 553, 566, 566, 659, 659, 681, 681], "q = (1/2, 1/2, 0)": [81, 81, 81, 81, 103, 103, 103, 103, 130, 130, 130, 130, 205, 205, 205, 205, 224, 224, 224, 224, 239, 239, 239, 239, 276, 276, 276, 276, 295, 295, 295, 295, 340, 340, 340, 340, 394, 394, 394, 394, 416, 416, 416, 416, 501, 501, 501, 501, 520, 520, 520, 520, 529, 529, 529, 529, 673, 673, 673, 673], "q = (1/2, 0, 0)": [82, 82, 94, 94, 102, 102, 119, 119, 123, 123, 135, 135, 169, 169, 208, 208, 217, 217, 224, 224, 248, 248, 248, 248, 275, 275, 280, 280, 303, 303, 313, 313, 335, 335, 349, 349, 352, 352, 405, 405, 408, 408, 439, 439, 473, 473, 496, 496, 504, 504, 533, 533, 539, 539, 567, 567, 654, 654, 676, 676], "q = (0, 1/2, 1/2)": [85, 85, 95, 95, 99, 99, 114, 114, 122, 122, 126, 126, 206, 206, 210, 210, 219, 219, 222, 222, 233, 233, 241, 241, 266, 266, 268, 268, 288, 288, 305, 305, 328, 328, 342, 342, 368, 368, 389, 389, 406, 406, 414, 414, 493, 493, 507, 507, 510, 510, 517, 517, 536, 536, 549, 549, 675, 675, 678, 678], "q = (1/2, 1/2, 1/2)": [87, 87, 87, 87, 104, 104, 104, 104, 128, 128, 128, 128, 184, 184, 184, 184, 234, 234, 234, 234, 244, 244, 244, 244, 279, 279, 279, 279, 320, 320, 320, 320, 343, 343, 343, 343, 373, 373, 373, 373, 414, 414, 414, 414, 490, 490, 490, 490, 529, 529, 529, 529, 562, 562, 562, 562, 659, 659, 659, 659]}, "dispersion_cm-1": {"(ζ, 0, 0)": {"ζ = 0": [0, 0, 0, 94, 98, 112, 119, 121, 147, 149, 156, 166, 169, 172, 177, 180, 190, 195, 203, 231, 234, 245, 254, 269, 272, 281, 290, 294, 298, 298, 305, 317, 337, 343, 347, 353, 355, 362, 371, 381, 398, 399, 405, 426, 454, 460, 463, 475, 502, 523, 544, 547, 551, 573, 578, 597, 622, 639, 669, 695], "ζ = 1/4*": [47, 57, 68, 98, 106, 114, 117, 118, 135, 136, 139, 146, 173, 174, 184, 193, 198, 207, 225, 234, 234, 246, 251, 264, 272, 282, 283, 289, 297, 303, 303, 324, 331, 345, 350, 353, 356, 358, 366, 396, 404, 414, 433, 441, 448, 454, 475, 481, 504, 520, 528, 543, 547, 562, 575, 582, 643, 647, 665, 690], "ζ = 1/2": [82, 82, 94, 94, 102, 102, 119, 119, 123, 123, 135, 135, 169, 169, 208, 208, 217, 217, 224, 224, 248, 248, 248, 248, 275, 275, 280, 280, 303, 303, 313, 313, 335, 335, 349, 349, 352, 352, 405, 405, 408, 408, 439, 439, 473, 473, 496, 496, 504, 504, 533, 533, 539, 539, 567, 567, 654, 654, 676, 676]}, "(0, ζ, 0)": {"ζ = 0": [0, 0, 0, 94, 98, 112, 119, 120, 147, 149, 156, 166, 169, 172, 177, 179, 195, 197, 203, 231, 234, 240, 254, 269, 281, 285, 286, 294, 298, 298, 305, 319, 319, 337, 343, 353, 355, 362, 371, 381, 398, 399, 405, 433, 454, 460, 463, 475, 521, 523, 534, 544, 555, 565, 573, 597, 622, 644, 669, 695], "ζ = 1/4*": [40, 41, 66, 92, 94, 110, 121, 123, 142, 142, 150, 161, 167, 173, 174, 177, 204, 208, 212, 229, 234, 236, 249, 272, 273, 287, 288, 293, 296, 298, 307, 314, 317, 332, 346, 349, 355, 363, 368, 382, 397, 402, 422, 441, 452, 452, 469, 481, 514, 523, 528, 531, 556, 563, 576, 594, 626, 641, 676, 693], "ζ = 1/2": [73, 73, 74, 74, 116, 116, 123, 123, 137, 137, 138, 138, 168, 168, 176, 176, 218, 218, 224, 224, 232, 232, 252, 252, 281, 281, 288, 288, 297, 297, 312, 312, 321, 321, 351, 351, 352, 352, 377, 377, 398, 398, 447, 447, 456, 456, 476, 476, 504, 504, 527, 527, 560, 560, 585, 585, 634, 634, 687, 687]}, "(0, 0, ζ)": {"ζ = 0": [0, 0, 0, 94, 98, 112, 119, 120, 147, 149, 156, 166, 169, 172, 179, 180, 192, 195, 203, 231, 234, 240, 260, 269, 272, 285, 294, 294, 298, 298, 301, 319, 337, 340, 343, 347, 355, 356, 362, 371, 398, 399, 405, 433, 454, 460, 463, 475, 523, 534, 544, 551, 562, 565, 573, 578, 622, 649, 669, 695], "ζ = 1/4*": [47, 55, 88, 92, 100, 102, 119, 119, 135, 135, 138, 152, 172, 182, 186, 186, 193, 209, 222, 224, 237, 247, 254, 271, 274, 275, 283, 286, 298, 299, 301, 309, 325, 339, 348, 352, 355, 366, 368, 373, 408, 411, 426, 428, 433, 452, 462, 506, 521, 533, 538, 539, 552, 557, 561, 574, 652, 654, 666, 692], "ζ = 1/2": [80, 80, 93, 93, 93, 93, 121, 121, 124, 124, 142, 142, 176, 176, 206, 206, 212, 212, 222, 222, 243, 243, 255, 255, 258, 258, 279, 279, 300, 300, 307, 307, 323, 323, 353, 353, 355, 355, 403, 403, 403, 403, 411, 411, 465, 465, 493, 493, 506, 506, 536, 536, 553, 553, 566, 566, 659, 659, 681, 681]}}, "density_of_states": {"bin_width_cm-1": 40, "percent_of_modes": [0, 2, 11, 7, 6, 9, 9, 9, 8, 6, 6, 4, 5, 9, 3, 0, 5, 1]}, "mean_frequency_cm-1": 328, "mean_frequency_by_element_cm-1": {"Nd": 139, "Ga": 241, "O": 420}, "debye_temperature_of_the_mean_frequency_K": 629, "widest_gap_cm-1": 25, "branch_groups": [{"branches": 56, "range_cm-1": [0, 597], "kinetic_energy_percent": {"O": 57, "Nd": 21, "Ga": 21}}, {"branches": 4, "range_cm-1": [622, 695], "kinetic_energy_percent": {"O": 96}}], "zero_point_energy_meV_per_atom": 61.0, "vibrational_free_energy_meV_per_atom": {"50 K": 61, "100 K": 59, "200 K": 50, "298 K": 33, "600 K": -57, "1000 K": -233}, "vibrational_entropy_J_per_K_mol_atoms": {"50 K": 1.2, "100 K": 4.9, "200 K": 13.2, "298 K": 20.4, "600 K": 35.8, "1000 K": 48.0}, "isochoric_heat_capacity_J_per_K_mol_atoms": {"50 K": 2.9, "100 K": 8.2, "200 K": 16.0, "298 K": 19.8, "600 K": 23.4, "1000 K": 24.4}, "isochoric_specific_heat_at_298_K_J_per_g_K": 0.379, "mean_on_site_force_constant_N_per_m": {"Nd": 215, "Ga": 275, "O": 185}, "rms_displacement_along_one_axis_at_298_K_Å": {"Nd": 0.067, "Ga": 0.059, "O": 0.075}, "rms_displacement_along_one_axis_at_0_K_Å": {"Nd": 0.032, "Ga": 0.034, "O": 0.054}, "rms_displacement_by_axis_at_298_K_Å": {"Nd": {"a": 0.069, "b": 0.065, "c": 0.067}, "Ga": {"a": 0.06, "b": 0.058, "c": 0.059}, "O": {"a": 0.077, "b": 0.075, "c": 0.074}}}, "measured": ["Measured: Debye temperature 514.2 K (77 K, from elastic constants, ultrasonic elastic constants).", "Measured: heat capacity 423 J/(mol K) for Nd4Ga4O12 (295 K, quoted experimental value).", "Measured: heat capacity 423 J/(mol K) for Nd4Ga4O12, or 21.15 J/(K·mol of atoms) (295 K, quoted experimental value)."], "structure": {"cell": {"a": 5.516, "b": 7.721, "c": 5.433}, "sites": [["Nd", "4c", 0.0445, 0.25, 0.4893], ["Ga", "4a", 0, 0, 0], ["O", "4c", 0.4823, 0.25, 0.5802], ["O", "8d", 0.2117, 0.543, 0.7126]], "relaxed_in": "r²SCAN", "starting_structure": "a measured one from the Crystallography Open Database"}, "ground_state": {"method": "r²SCAN", "program": "our DFT code", "energy_above_hull_meV_per_atom": 0, "magnetic_order_without_4f_moments": "none"}, "notes_on_the_results": {"notes": ["The optical frequencies at Γ are without the shift of the longitudinal modes, which takes none above the highest.", "The zone's boundary is listed only where a wave doubles the cell. The softest mode there has 83% of its kinetic energy on Nd. Nd moves furthest.", "The remaining notes are on the crystal's structure and ground state.", "Learned potentials relaxed some other structures of this formula and put them higher, and DFT didn't calculate them, so one may still be lower."]}, "run_times": {"this_property": ["Our DFT code, r²SCAN single point, 21 runs (20 atoms, 64 k-points): 24 to 62 s each on 4 vCPUs, summing to 17 min.", "Our DFT code, r²SCAN single point, 60 runs (40 atoms, 32 k-points): 16 to 88 s each on 16 vCPUs, summing to 28 min.", "Our DFT code, r²SCAN DFPT permittivity and Born charges with their ground state (20 atoms, 36 k-points, 144-point k-mesh for the field's response in a reduced basis): 2.4 min on 16 vCPUs (Intel Xeon).", "phonopy, phonon spectrum and thermal properties from given force constants (20 atoms): 7 s on 4 vCPUs (Intel Xeon).", "phonopy, phonon density of states from given force constants (20 atoms): 2 s on 4 vCPUs (Intel Xeon).", "phonopy, phonon dispersion from given force constants (20 atoms): 1 s on 4 vCPUs (Intel Xeon).", "Together these used 9.3 vCPU-hours."]}}